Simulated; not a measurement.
{"formula": "Sr2GaAl3", "space_group": "Pmm2", "property": "Bader charges", "method": {"name": "r²SCAN, with Bader's analysis of the density", "program": "our DFT code", "known_error": "In our tests on over 100 crystals, our DFT code's and VASP's mean charges of an element differed by 0.01 e in the median, and by about 0.3 e at most, in perchlorates, where our DFT code's match a calculation with all the electrons."}, "notes": ["Sites are numbered by element in the order of the structure's list, and are given only where an element's atoms differ by 0.05 e or more.", "A Bader charge is not an oxidation state: in a salt it's usually smaller, and in an alloy it also counts how the atoms share the space.", "Our own script averages the atoms' charges, and gives any maximum of the density on a bond between two like atoms of a non-metal or metalloid to those atoms.", "Electrons between the atoms, as in an electride, count as an atom's unless the density has a maximum there."], "values": {"mean_charges_e": {"Sr": 1.37, "Ga": -1.94, "Al": -0.27}, "charges_of_unlike_sites_e": {"Al1": -0.27, "Al2": 0.14, "Al3": -0.68}, "mean_basin_volumes_Å3": {"Sr": 21.5, "Ga": 38.4, "Al": 27.9}}, "structure": {"cell": {"a": 4.439, "b": 4.842, "c": 7.69}, "sites": [["Sr", "1a", 0, 0, 0], ["Sr", "1c", 0.5, 0, 0.4944], ["Ga", "1b", 0, 0.5, 0.3297], ["Al", "1b", 0, 0.5, 0.6588], ["Al", "1d", 0.5, 0.5, 0.168], ["Al", "1d", 0.5, 0.5, 0.8305]], "relaxed_in": "r²SCAN", "starting_structure": "a calculated one from the Alexandria database"}, "ground_state": {"method": "r²SCAN", "program": "our DFT code", "energy_above_hull_meV_per_atom": 18, "magnetic_order": "none"}, "run_times": {"this_property": ["Our DFT code, r²SCAN single point with Bader charges (6 atoms, 540 k-points): 18 s on 4 vCPUs (AMD EPYC)."]}}